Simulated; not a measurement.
{"formula": "Bi6GeTe10", "space_group": "R-3m", "property": "infrared spectrum", "method": {"name": "r²SCAN+rVV10, from the harmonic vibrations at Γ and the Born charges, with the response to a field in r²SCAN", "program": "dft", "known_error": "In our tests of r²SCAN on 200 measured infrared and Raman lines of 41 crystals, half of the frequencies were within 1.6% and nine in ten within 7%, soft ones worst, but no intensity was compared with a measurement."}, "notes": ["Those differ slightly, which adds to the error of any difference between the runs, and can by itself fail a check.", "By symmetry, the optical modes are 8A1g + 8Eg, seen in Raman spectra alone; and 8A2u + 8Eu, seen in infrared spectra alone.", "Only a few kinds of bond are examined in naming a mode's motion, so it may also stretch others.", "The lines are at their harmonic, transverse frequencies. Stability away from Γ wasn't calculated. Intensities are areas, averaged over directions and for a mole of the formula as it's written. A relative one has the largest as 100, and is null where symmetry forbids the line. Brackets give the direction of the field that is absorbed. Only the main shares of the kinetic energy are given.", "The remaining notes are on the crystal's structure and ground state.", "Without spin–orbit coupling, the gap in r²SCAN+rVV10 of a compound of Pb, Bi or Po can be far wider than the real one, as it is in PbTe and Bi₂Te₃.", "With spin–orbit coupling a gap in r²SCAN+rVV10 is usually too narrow, so it needn't be nearer the real one than the gap without."], "caution": "Some of these results are doubtful; see the notes after them.", "values": {"infrared_active_lines": 16, "strongest_line_cm-1": 31, "its_intensity_km_per_mol": 5559, "total_intensity_km_per_mol": 10350, "highest_polar_longitudinal_frequency_cm-1": 152, "lines": [{"frequency_cm-1": 9, "symmetry": "Eu (⊥ c)", "relative_intensity": 9, "raman_active": false, "kinetic_energy": "Bi 58%, Te 26%, Ge 15%"}, {"frequency_cm-1": 13, "symmetry": "Eg", "relative_intensity": null, "raman_active": true, "kinetic_energy": "Bi 60%, Te 40%"}, {"frequency_cm-1": 18, "symmetry": "A2u (∥ c)", "relative_intensity": 0, "raman_active": false, "kinetic_energy": "Te 50%, Bi 46%"}, {"frequency_cm-1": 19, "symmetry": "A1g", "relative_intensity": null, "raman_active": true, "kinetic_energy": "Bi 53%, Te 47%"}, {"frequency_cm-1": 28, "symmetry": "Eg", "relative_intensity": null, "raman_active": true, "kinetic_energy": "Bi 70%, Te 30%"}, {"frequency_cm-1": 31, "symmetry": "Eu (⊥ c)", "relative_intensity": 100, "raman_active": false, "kinetic_energy": "Te 63%, Ge 21%, Bi 15%"}, {"frequency_cm-1": 37, "symmetry": "Eu (⊥ c)", "relative_intensity": 4, "raman_active": false, "kinetic_energy": "Bi 69%, Te 31%"}, {"frequency_cm-1": 38, "symmetry": "Eg", "relative_intensity": null, "raman_active": true, "kinetic_energy": "Bi 72%, Te 28%"}, {"frequency_cm-1": 43, "symmetry": "A1g", "relative_intensity": null, "raman_active": true, "kinetic_energy": "Bi 55%, Te 45%"}, {"frequency_cm-1": 57, "symmetry": "A2u (∥ c)", "relative_intensity": 0, "raman_active": false, "kinetic_energy": "Bi 53%, Te 47%"}, {"frequency_cm-1": 60, "symmetry": "Eu (⊥ c)", "relative_intensity": 0, "raman_active": false, "kinetic_energy": "Ge 46%, Te 36%, Bi 19%"}, {"frequency_cm-1": 60, "symmetry": "A1g", "relative_intensity": null, "raman_active": true, "kinetic_energy": "Bi 54%, Te 46%"}, {"frequency_cm-1": 71, "symmetry": "Eu (⊥ c)", "relative_intensity": 50, "raman_active": false, "kinetic_energy": "Te 61%, Bi 38%", "motion": "stretches Bi–Te"}, {"frequency_cm-1": 76, "symmetry": "Eg", "relative_intensity": null, "raman_active": true, "kinetic_energy": "Te 66%, Bi 34%", "motion": "stretches Bi–Te"}, {"frequency_cm-1": 86, "symmetry": "A2u (∥ c)", "relative_intensity": 2, "raman_active": false, "kinetic_energy": "Te 72%"}, {"frequency_cm-1": 96, "symmetry": "Eg", "relative_intensity": null, "raman_active": true, "kinetic_energy": "Te 80%, Bi 20%", "motion": "stretches Bi–Te"}, {"frequency_cm-1": 103, "symmetry": "Eu (⊥ c)", "relative_intensity": 3, "raman_active": false, "kinetic_energy": "Te 95%"}, {"frequency_cm-1": 104, "symmetry": "Eg", "relative_intensity": null, "raman_active": true, "kinetic_energy": "Te 94%"}, {"frequency_cm-1": 106, "symmetry": "Eg", "relative_intensity": null, "raman_active": true, "kinetic_energy": "Te 89%"}, {"frequency_cm-1": 107, "symmetry": "Eu (⊥ c)", "relative_intensity": 0, "raman_active": false, "kinetic_energy": "Te 70%, Bi 28%", "motion": "stretches Bi–Te"}, {"frequency_cm-1": 110, "symmetry": "Eg", "relative_intensity": null, "raman_active": true, "kinetic_energy": "Te 73%, Bi 27%", "motion": "stretches Bi–Te"}, {"frequency_cm-1": 111, "symmetry": "Eu (⊥ c)", "relative_intensity": 0, "raman_active": false, "kinetic_energy": "Te 70%, Bi 19%"}, {"frequency_cm-1": 113, "symmetry": "A2u (∥ c)", "relative_intensity": 7, "raman_active": false, "kinetic_energy": "Te 93%", "motion": "stretches Bi–Te"}, {"frequency_cm-1": 117, "symmetry": "A1g", "relative_intensity": null, "raman_active": true, "kinetic_energy": "Te 100%"}, {"frequency_cm-1": 118, "symmetry": "A1g", "relative_intensity": null, "raman_active": true, "kinetic_energy": "Te 100%", "motion": "stretches Bi–Te"}, {"frequency_cm-1": 134, "symmetry": "A2u (∥ c)", "relative_intensity": 10, "raman_active": false, "kinetic_energy": "Te 54%, Bi 31%", "motion": "stretches Bi–Te"}, {"frequency_cm-1": 145, "symmetry": "A2u (∥ c)", "relative_intensity": 0, "raman_active": false, "kinetic_energy": "Te 54%, Bi 46%", "motion": "stretches Bi–Te"}, {"frequency_cm-1": 146, "symmetry": "A1g", "relative_intensity": null, "raman_active": true, "kinetic_energy": "Te 53%, Bi 47%", "motion": "stretches Bi–Te"}, {"frequency_cm-1": 147, "symmetry": "A1g", "relative_intensity": null, "raman_active": true, "kinetic_energy": "Te 55%, Bi 45%", "motion": "stretches Bi–Te"}, {"frequency_cm-1": 147, "symmetry": "A1g", "relative_intensity": null, "raman_active": true, "kinetic_energy": "Te 54%, Bi 46%", "motion": "stretches Bi–Te"}, {"frequency_cm-1": 148, "symmetry": "A2u (∥ c)", "relative_intensity": 0, "raman_active": false, "kinetic_energy": "Te 53%, Bi 47%", "motion": "stretches Bi–Te"}, {"frequency_cm-1": 151, "symmetry": "A2u (∥ c)", "relative_intensity": 0, "raman_active": false, "kinetic_energy": "Ge 59%, Te 29%"}]}, "structure": {"cell": {"a": 4.37, "c": 104.72}, "sites": [["Bi", "6c", 0, 0, 0.2365], ["Bi", "6c", 0, 0, 0.2979], ["Bi", "6c", 0, 0, 0.4693], ["Ge", "3a", 0, 0, 0], ["Te", "6c", 0, 0, 0.0519], ["Te", "6c", 0, 0, 0.1164], ["Te", "6c", 0, 0, 0.1809], ["Te", "6c", 0, 0, 0.349], ["Te", "6c", 0, 0, 0.4137]], "relaxed_in": "r²SCAN+rVV10", "starting_structure": "a guess, made by putting other elements into another crystal's structure, and relaxing or resizing it with learned potentials"}, "ground_state": {"method": "r²SCAN+rVV10", "program": "dft", "energy_above_hull_meV_per_atom": 7, "magnetic_order": "none"}, "notes_on_the_results": {"notes": ["The Born charges, as means over directions and each element's atoms, are 6.13 for Bi, 6.38 for Ge and −4.32 for Te. A line's dipole needn't follow from the mean Born charges, since their principal values run from 3.39 to 7.82 for Bi, from 3.24 to 7.96 for Ge and from −6.90 to −1.04 for Te.", "The polar mode at 9 cm⁻¹ is so soft that a small error in the forces would move it far.", "The lowest vibration at Γ, at 9 cm⁻¹, is too near zero to tell whether the crystal would distort.", "Spin–orbit coupling closes the gap in r²SCAN+rVV10, so these values, which leave it out, may be far off."]}, "run_times": {"this_property": ["r²SCAN+rVV10 finite-difference Γ-point phonons with their ground state, 2 runs (17 atoms): 4.7 min (100 k-points) and 16 min (361 k-points) on 16 vCPUs (AMD EPYC).", "r²SCAN DFPT permittivity and Born charges with their ground state (17 atoms, 100 k-points, 240-point k-mesh for the field's response in a reduced basis): 20 min on 16 vCPUs (AMD EPYC).", "r²SCAN DFPT permittivity and Born charges with their ground state (17 atoms, 361 k-points, further k-points of its own for the field's response): 9.4 min on 16 vCPUs (AMD EPYC).", "Together these used 13 vCPU-hours."]}}